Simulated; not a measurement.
{"material": "amorphous Sn₀.₇La₀.₃O₁.₈₅ on GaN", "family": "amorphous insulators on GaN and silicon carbide", "design": {"channel": "GaN", "host": "Sn", "guest": "La", "share": 0.3, "nitrogen": 0}, "what": "one cell of amorphous Sn₀.₇La₀.₃O₁.₈₅", "formula": "La12Sn28O74", "method": "Quenched from the melt with the learned potential PET-MAD, which also gave the vibrations, and relaxed with its cell in r²SCAN (our DFT code). The gap with vibrations is from one snapshot, so its difference from the gap at rest is noisy. A gap is at Γ. It passes over one filled level for every 20 anions, and up to as many empty ones that are spread over fewer than ten atoms. The optical permittivity is from r²SCAN in VASP.", "check_against_measurements": {"summary": "Barriers for holes were compared with 18 photoemission values from three groups, mostly of simple oxides on GaN. A change of insulator within one group's values was 0.63 eV off, against 1.03 eV for predicting no change, but among the metal oxides alone it was hardly better than predicting no change. Barriers for electrons failed the same check (1.6 eV off, no better than no change), and oxynitrides, the interface's own dipole and the other properties are unchecked.", "properties": {"barrier for holes": {"bar": "missed, with an error in a change of 0.63 eV, where 0.5 was allowed and predicting no change gives 1.03", "least_change_taken_as_resolved": "0.65 eV"}}, "failed": {"barrier for electrons": "an error in a change of 1.63 eV, against a bar of 0.50 and 1.60 for predicting no change"}}, "known_limit": "Against 12 measured cases on GaN and SiC, ten of this method's conduction edges were within about 0.8 eV, as often high as low. MgO's was about 3 eV too low, and that of an oxide of Al and Ti 1.5 eV too high. So a change in the barrier for electrons between insulators was no better than predicting none.", "caveats": ["By our own rule, a cell is partly crystallised if its cations' strongest Bragg peak is over half a perfect crystal's. Glassy ones have 0.15 to 0.4 of it, and some lie between.", "The hybrid's gaps of these glasses can miss those of real films by about 2 eV either way. Silica's is 9.9 eV against a measured 8.9 (Afanas'ev and Stesmans, 2000), and MgO's barriers on GaN are 2.3 eV for holes and 0.1 for electrons, against a measured 1.2 and 2.8 (Supardan and colleagues, 2019)."], "quench_ps": 14.4, "partly_crystallised": false, "density_g_cm3": 6.354, "optical_permittivity_zz": 4.122, "gap_ev": {"r2scan": 2.274, "hse06": 3.273, "dielectric_dependent_pbe0": 3.939, "dielectric_dependent_pbe0_with_vibrations": 3.757}, "cations": {"La": {"anions_around": 7.5, "median_bond_angstrom": 2.506}, "Sn": {"anions_around": 5.679, "median_bond_angstrom": 2.058}}, "largest_force_left_ev_angstrom": 0.024, "structure_from_learned_potential": {"lattice_angstrom": [[11.759, 0.0, 0.0], [0.0, 11.759, 0.0], [0.0, 0.0, 11.759]], "sites_fractional": [["O", 0.3055, 0.5628, 0.294], ["O", 0.6096, 0.3052, 0.8118], ["O", 0.8068, 0.5557, 0.1089], ["O", 0.1297, 0.3547, 0.6009], ["Sn", 0.2166, 0.9509, 0.2825], ["Sn", 0.4372, 0.025, 0.4223], ["La", 0.7213, 0.6762, 0.741], ["Sn", 0.5964, 0.2638, 0.1358], ["O", 0.4815, 0.2128, 0.0151], ["O", 0.7221, 0.8699, 0.494], ["O", 0.4507, 0.9253, 0.5624], ["Sn", 0.8275, 0.0133, 0.7852], ["O", 0.8779, 0.0056, 0.1914], ["O", 0.5075, 0.5099, 0.8277], ["O", 0.7925, 0.5204, 0.3402], ["Sn", 0.5647, 0.2908, 0.4062], ["La", 0.2947, 0.5624, 0.8118], ["O", 0.1891, 0.9571, 0.6724], ["O", 0.759, 0.4933, 0.8896], ["La", 0.409, 0.0234, 0.033], ["O", 0.5923, 0.6265, 0.1511], ["Sn", 0.7383, 0.6529, 0.2428], ["O", 0.789, 0.967, 0.9643], ["Sn", 0.5653, 0.7866, 0.496], ["O", 0.3851, 0.3236, 0.7711], ["O", 0.9687, 0.8825, 0.5861], ["Sn", 0.1823, 0.775, 0.0506], ["O", 0.045, 0.9238, 0.3008], ["O", 0.961, 0.1914, 0.112], ["O", 0.0377, 0.4109, 0.0736], ["O", 0.3687, 0.0535, 0.8242], ["O", 0.5116, 0.8897, 0.3576], ["O", 0.1915, 0.0826, 0.9962], ["Sn", 0.0677, 0.3185, 0.76], ["O", 0.8544, 0.7756, 0.3143], ["O", 0.3789, 0.4815, 0.6186], ["O", 0.56, 0.8787, 0.1411], ["O", 0.6852, 0.0879, 0.6829], ["O", 0.2421, 0.7844, 0.3397], ["Sn", 0.202, 0.0326, 0.8321], ["Sn", 0.1152, 0.2265, 0.0529], ["Sn", 0.302, 0.2163, 0.2863], ["O", 0.1512, 0.1147, 0.2519], ["Sn", 0.9472, 0.8394, 0.177], ["O", 0.1096, 0.4855, 0.7852], ["O", 0.5168, 0.4555, 0.4135], ["O", 0.9372, 0.6866, 0.7897], ["O", 0.6574, 0.7036, 0.9314], ["Sn", 0.3705, 0.5307, 0.4539], ["O", 0.1267, 0.6574, 0.9355], ["Sn", 0.1394, 0.6424, 0.3423], ["Sn", 0.0448, 0.0323, 0.6152], ["Sn", 0.4604, 0.3549, 0.9196], ["O", 0.1438, 0.2899, 0.9034], ["O", 0.6048, 0.1101, 0.4259], ["O", 0.268, 0.9816, 0.4408], ["O", 0.3134, 0.6709, 0.0771], ["Sn", 0.5299, 0.4111, 0.6837], ["La", 0.5409, 0.9611, 0.7352], ["O", 0.7273, 0.3017, 0.4938], ["Sn", 0.7542, 0.1348, 0.5362], ["Sn", 0.7659, 0.3184, 0.8689], ["O", 0.8378, 0.1587, 0.882], ["La", 0.6928, 0.9539, 0.2886], ["O", 0.207, 0.8657, 0.8932], ["O", 0.0007, 0.9612, 0.7986], ["O", 0.7383, 0.8742, 0.7657], ["Sn", 0.0704, 0.3561, 0.436], ["O", 0.371, 0.0562, 0.2519], ["O", 0.9372, 0.4272, 0.5258], ["O", 0.6698, 0.4968, 0.6303], ["Sn", 0.6646, 0.8538, 0.0094], ["La", 0.0364, 0.5833, 0.6192], ["O", 0.7806, 0.7928, 0.1279], ["O", 0.5122, 0.2811, 0.5768], ["La", 0.2238, 0.4899, 0.124], ["O", 0.0319, 0.7095, 0.4572], ["O", 0.5405, 0.9281, 0.9231], ["O", 0.3861, 0.1834, 0.4395], ["O", 0.0247, 0.8485, 0.0279], ["Sn", 0.777, 0.4745, 0.5011], ["La", 0.3084, 0.2488, 0.6087], ["Sn", 0.8202, 0.1103, 0.0553], ["La", 0.9662, 0.5369, 0.9363], ["La", 0.4364, 0.7315, 0.232], ["Sn", 0.9879, 0.0929, 0.3246], ["O", 0.8368, 0.0627, 0.4059], ["O", 0.7583, 0.287, 0.0418], ["O", 0.0643, 0.4858, 0.3176], ["O", 0.6252, 0.7073, 0.3545], ["La", 0.2627, 0.8087, 0.5489], ["O", 0.2098, 0.5885, 0.4967], ["O", 0.0713, 0.1232, 0.4762], ["Sn", 0.8779, 0.7894, 0.4832], ["O", 0.2371, 0.3303, 0.4015], ["O", 0.6849, 0.3117, 0.2712], ["O", 0.9713, 0.2646, 0.3334], ["O", 0.9108, 0.3715, 0.795], ["O", 0.1278, 0.1573, 0.7219], ["La", 0.8787, 0.3839, 0.2052], ["O", 0.169, 0.7137, 0.7055], ["O", 0.5617, 0.754, 0.6614], ["O", 0.4666, 0.273, 0.2559], ["O", 0.076, 0.6993, 0.1863], ["Sn", 0.6554, 0.5539, 0.0119], ["O", 0.2756, 0.8923, 0.1344], ["O", 0.3275, 0.4498, 0.9674], ["Sn", 0.0654, 0.7953, 0.819], ["O", 0.2466, 0.2889, 0.1422], ["O", 0.8944, 0.1107, 0.6493], ["O", 0.6664, 0.102, 0.1378], ["O", 0.8311, 0.6415, 0.5612], ["O", 0.5646, 0.4146, 0.0465], ["O", 0.4212, 0.6953, 0.4658]]}, "structure_after_r2scan": {"lattice_angstrom": [[11.278, -0.077, 0.151], [-0.077, 11.832, 0.159], [0.151, 0.159, 12.097]], "sites_fractional": [["O", 0.3155, 0.5723, 0.2986], ["O", 0.6063, 0.3054, 0.8124], ["O", 0.819, 0.539, 0.1181], ["O", 0.1262, 0.3426, 0.5972], ["Sn", 0.2202, 0.9529, 0.2773], ["Sn", 0.4371, 0.0238, 0.4242], ["La", 0.7107, 0.6646, 0.7485], ["Sn", 0.5958, 0.2714, 0.1302], ["O", 0.4766, 0.2199, 0.0159], ["O", 0.7223, 0.876, 0.4895], ["O", 0.4489, 0.9235, 0.562], ["Sn", 0.8152, 0.0099, 0.7883], ["O", 0.8552, 0.9888, 0.1678], ["O", 0.5001, 0.5045, 0.8125], ["O", 0.7951, 0.5183, 0.3433], ["Sn", 0.5672, 0.2903, 0.4031], ["La", 0.2948, 0.5564, 0.796], ["O", 0.2125, 0.9769, 0.6773], ["O", 0.7687, 0.4886, 0.8962], ["La", 0.4337, 0.0256, 0.0393], ["O", 0.5983, 0.6166, 0.1626], ["Sn", 0.7444, 0.6508, 0.2499], ["O", 0.7904, 0.9635, 0.9596], ["Sn", 0.5621, 0.7829, 0.498], ["O", 0.3756, 0.3132, 0.7687], ["O", 0.9938, 0.8857, 0.5667], ["Sn", 0.1911, 0.7767, 0.0484], ["O", 0.0386, 0.9393, 0.2946], ["O", 0.9561, 0.1892, 0.1217], ["O", 0.0589, 0.4137, 0.0873], ["O", 0.384, 0.0529, 0.8402], ["O", 0.5109, 0.8872, 0.362], ["O", 0.1844, 0.1145, 0.9809], ["Sn", 0.0434, 0.3164, 0.7461], ["O", 0.854, 0.7806, 0.3126], ["O", 0.3734, 0.4711, 0.6126], ["O", 0.5774, 0.8755, 0.1469], ["O", 0.6704, 0.079, 0.6815], ["O", 0.2472, 0.7885, 0.3347], ["Sn", 0.2112, 0.037, 0.8382], ["Sn", 0.1044, 0.2485, 0.0432], ["Sn", 0.3057, 0.2206, 0.2843], ["O", 0.1607, 0.1195, 0.2684], ["Sn", 0.9487, 0.8452, 0.1704], ["O", 0.102, 0.4778, 0.7767], ["O", 0.5288, 0.4545, 0.4171], ["O", 0.9322, 0.6817, 0.8022], ["O", 0.6548, 0.691, 0.9396], ["Sn", 0.3697, 0.5218, 0.4529], ["O", 0.1368, 0.657, 0.9367], ["Sn", 0.1399, 0.6488, 0.3353], ["Sn", 0.0494, 0.0295, 0.6332], ["Sn", 0.4552, 0.3531, 0.9118], ["O", 0.0146, 0.3085, 0.9102], ["O", 0.6079, 0.1115, 0.4264], ["O", 0.263, 0.9785, 0.4348], ["O", 0.3236, 0.6761, 0.0856], ["Sn", 0.5244, 0.3982, 0.6793], ["La", 0.5281, 0.9407, 0.7412], ["O", 0.7352, 0.3017, 0.4876], ["Sn", 0.7495, 0.1356, 0.5414], ["Sn", 0.7704, 0.3178, 0.8634], ["O", 0.8259, 0.1538, 0.8783], ["La", 0.6945, 0.9686, 0.2907], ["O", 0.2141, 0.8699, 0.892], ["O", 0.9963, 0.9527, 0.7921], ["O", 0.734, 0.8658, 0.7654], ["Sn", 0.0911, 0.3961, 0.438], ["O", 0.383, 0.0577, 0.2531], ["O", 0.9438, 0.453, 0.5181], ["O", 0.6674, 0.4933, 0.631], ["Sn", 0.6755, 0.8399, 0.013], ["La", 0.0216, 0.596, 0.6293], ["O", 0.7976, 0.764, 0.1163], ["O", 0.5135, 0.2737, 0.573], ["La", 0.2527, 0.4863, 0.1331], ["O", 0.038, 0.7125, 0.4559], ["O", 0.5438, 0.9093, 0.9296], ["O", 0.3866, 0.1827, 0.4337], ["O", 0.0273, 0.8453, 0.0176], ["Sn", 0.7727, 0.4777, 0.5013], ["La", 0.2992, 0.2363, 0.6045], ["Sn", 0.8168, 0.1098, 0.0492], ["La", 0.9778, 0.5227, 0.9445], ["La", 0.4454, 0.735, 0.2391], ["Sn", 0.0117, 0.1077, 0.3621], ["O", 0.8447, 0.0745, 0.4102], ["O", 0.7574, 0.2878, 0.0338], ["O", 0.0703, 0.4972, 0.2984], ["O", 0.6227, 0.6976, 0.3638], ["La", 0.2465, 0.8158, 0.5449], ["O", 0.1876, 0.5541, 0.4854], ["O", 0.0953, 0.1238, 0.5027], ["Sn", 0.8808, 0.7971, 0.478], ["O", 0.258, 0.3491, 0.3943], ["O", 0.6906, 0.3024, 0.2653], ["O", 0.9986, 0.2778, 0.3543], ["O", 0.8746, 0.3574, 0.732], ["O", 0.1244, 0.1628, 0.741], ["La", 0.8881, 0.3754, 0.2199], ["O", 0.1671, 0.7209, 0.7094], ["O", 0.5552, 0.7463, 0.6601], ["O", 0.4672, 0.2898, 0.253], ["O", 0.0785, 0.7177, 0.1871], ["Sn", 0.6703, 0.5477, 0.0272], ["O", 0.2714, 0.9054, 0.1263], ["O", 0.3077, 0.439, 0.9541], ["Sn", 0.0625, 0.7922, 0.8355], ["O", 0.2466, 0.2843, 0.1391], ["O", 0.8896, 0.103, 0.6509], ["O", 0.6519, 0.1056, 0.128], ["O", 0.822, 0.6533, 0.5622], ["O", 0.5527, 0.4216, 0.0427], ["O", 0.4077, 0.6895, 0.4804]]}, "run_times": ["r²SCAN and HSE06 on the channel's crystal in our DFT code (4 atoms): 11 s on 16 vCPUs (Intel Xeon).", "melt, quench and vibrations of the glass with PET-MAD, 6 runs (114 atoms): 973 to 2,774 s each on 4 vCPUs (AMD EPYC, Intel Xeon).", "r²SCAN relaxation of the glass in our DFT code, 6 runs (114 atoms): 178 to 932 s each on 16 vCPUs (AMD EPYC, Intel Xeon).", "levels of the glass in our DFT code, once with HSE06 and twice with dielectric-dependent PBE0, 6 runs (114 atoms): 423 to 770 s each on 16 vCPUs (AMD EPYC, Intel Xeon).", "melt and quench of the insulator on the channel with PET-MAD, 10 runs (291 atoms): 539 to 1,801 s each on 16 vCPUs (AMD EPYC, Intel Xeon).", "r²SCAN relaxation of the stack in our DFT code, 10 runs (381 atoms): 445 to 989 s each on 16 vCPUs (Intel Xeon)."]}